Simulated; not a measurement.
{"formula": "Sc4SnC2Sb", "space_group": "P-6m2", "property": "electric field gradients and quadrupole couplings", "method": {"name": "r²SCAN", "program": "dft", "known_error": "In our tests on 74 crystals, 83 quadrupole couplings of various elements lay typically 10% from the measured ones, and within 25% four times in five, though small ones can be far off."}, "notes": ["The gradients are for atoms at rest. Vzz is the tensor's principal value of largest size. A coupling is the size of eQVzz/h, for the isotope's tabulated quadrupole moment Q (Stone, IAEA, INDC(NDS)-0833, 2021). A site's number counts its element's sites in the structure's order.", "Spin–orbit coupling is left out, which can move the gradients at and beside Sn and Sb. In our tests it moved some heavy elements' by next to nothing, and Bi's in Bi₂Se₃ by over half."], "caution": "Some of these results are doubtful; see the notes after them.", "structure": {"cell": {"a": 3.399, "c": 14.494}, "sites": [["Sc", "2g", 0, 0, 0.3362], ["Sc", "2h", "1/3", "2/3", 0.1703], ["Sn", "1a", 0, 0, 0], ["C", "2i", "2/3", "1/3", 0.2544], ["Sb", "1d", "1/3", "2/3", 0.5]], "relaxed_in": "r²SCAN", "starting_structure": "a calculated one from the Open Quantum Materials Database"}, "values": {"sites": {"Sc1": {"Vzz_1e21_V_per_m2": 1.42, "asymmetry": 0.0, "isotope": "45Sc", "quadrupole_coupling_size_MHz": 7.56, "highest_NQR_line_MHz": 1.62}, "Sc2": {"Vzz_1e21_V_per_m2": 1.09, "asymmetry": 0.0, "isotope": "45Sc", "quadrupole_coupling_size_MHz": 5.79, "highest_NQR_line_MHz": 1.24}, "Sn": {"Vzz_1e21_V_per_m2": -37.0, "asymmetry": 0.0}, "C": {"Vzz_1e21_V_per_m2": 0.46, "asymmetry": 0.0}, "Sb": {"Vzz_1e21_V_per_m2": -34.9, "asymmetry": 0.0, "Vzz_axis": "along c", "isotope": "121Sb", "quadrupole_coupling_size_MHz": 459, "highest_NQR_line_MHz": 138}}}, "ground_state": {"method": "r²SCAN", "program": "dft", "energy_above_hull_meV_per_atom": 12, "magnetic_order": "none"}, "notes_on_the_results": {"notes": ["By Löwdin's projections, Sb's p orbital along the axis of Vzz holds 1.47 electrons, and the two across it 1.11 each on average. These counts move charge from anions to cations, so they compare only between sites with like neighbours, and to about 0.03 electron. In our tests such counts followed large changes of a gradient, but not always those of about 10%.", "At Sc1, Sc2, Sn and C, a coarser mesh of k-points may change the gradient by up to a quarter, or by 0.04 × 10²¹ V/m² where it is small."]}, "run_times": {"this_property": ["r²SCAN single point with electric field gradients (8 atoms, 3,456 k-points): 16 s on 16 vCPUs (AMD EPYC).", "r²SCAN single point with electric field gradients (8 atoms, 1,805 k-points): 23 s on 4 vCPUs (AMD EPYC).", "r²SCAN single point (8 atoms, 900 k-points): 23 s on 4 vCPUs (AMD EPYC).", "Together these used 7.3 vCPU-minutes."]}}